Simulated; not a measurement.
{"title": "Ge₂H₆(g) → GeH₃* + GeH₃*, at the two atoms of one dimer (bare Si and bare Si) on otherwise H-covered Si₀.₂₅Ge₀.₇₅(001)-2×1, strained to the lattice of Si (−3.0%)", "sort": "dissociative adsorption", "process": "epitaxy on Si₀.₂₅Ge₀.₇₅ from the vapour, or its doping, pretreatment or contamination", "equation": "Ge₂H₆(g) → GeH₃* + GeH₃*", "surface": "H-covered Si₀.₂₅Ge₀.₇₅(001)-2×1, strained to the lattice of Si (−3.0%): rows of dimers, eight to a cell. Each dangling bond bears H, except at the reacting site. The site is the two atoms of one dimer (Si and Si), which are bare. What it costs to uncover a site isn't counted. In the equation, * marks a group on the surface.", "molecules": ["digermane"], "series": [{"series": "dissociative adsorption, as the crystal changes (reaction: Ge₂H₆(g) → GeH₃* + GeH₃*; face: (001)-2×1; cover of the other sites: H; strain: that of growth on Si; at the two atoms of one dimer (bare Si and bare Si))", "what_changes": "the crystal", "here": "Si₀.₂₅Ge₀.₇₅"}, {"series": "dissociative adsorption, as the strain changes (reaction: Ge₂H₆(g) → GeH₃* + GeH₃*; crystal: Si₀.₂₅Ge₀.₇₅; face: (001)-2×1; cover of the other sites: H; at the two atoms of one dimer (bare Si and bare Si))", "what_changes": "the strain", "here": "that of growth on Si"}, {"series": "dissociative adsorption, as the reaction changes (crystal: Si₀.₂₅Ge₀.₇₅; face: (001)-2×1; cover of the other sites: H; strain: that of growth on Si; at the two atoms of one dimer (bare Si and bare Si))", "what_changes": "the reaction", "here": "Ge₂H₆(g) → GeH₃* + GeH₃*"}], "method": {"slab": "The slab has 7 atomic layers, and was built, before its strain, at the weighted mean of the r²SCAN+rVV10 lattice constants of Si and Ge. Its atoms are in one fixed random arrangement, apart from the site's, and other arrangements would give other values. Its lowest two layers are held, as is the underside's ending of H. The top's reconstruction and cover were chosen, and weren't tested against others. For this record DFT relaxed all but the 64 held atoms of the slab's 158 (Ge₈₃Si₂₉H₄₆), in a periodic cell of 15.37 by 15.37 Å at 90° (2.36 nm²) that is 27.5 Å high.", "dft": "Plane-wave PAW DFT in our DFT code, with a cutoff of 510 eV (around which the plane waves fade out), the single k-point (0.25, 0.25), Gaussian smearing of 0.02 eV and a dipole correction. Each gas is one molecule in a box, at the same cutoff. Structures were converged on r²SCAN+rVV10's own forces, to 0.03 eV/Å unless a doubt says otherwise, by our optimiser, in which a learned potential only chooses the next point. Each energy is then a single point with a search for lower electronic states, magnetic ones included. The values in HSE06-D3(BJ), rev-vdW-DF2 and RPBE are such single points on r²SCAN+rVV10's structures, and not those methods' own minima or saddles. RPBE has no dispersion term, so can put a state that dispersion binds, as it does a large adsorbed molecule, far too high.", "search": "Paths were searched with the potential PET-MAD (PET-MAD-S 1.6, learned from r²SCAN without spin), with D3(BJ) added. From 2 choices of reacting atoms it relaxed 295 poses with the bonds half made, tried to climb from 14 of them to saddles, and drove the bonds from 30 other starts, and found 31 paths, repeats included. 5 of the lowest paths were then tried in DFT. The record gives one that runs downhill from the gas if there is one, and otherwise the lowest, preferring those without side reactions. Each saddle has a negative curvature in DFT, and was followed down on both sides. A lower path, or another reaction altogether, may exist. Any barrier between the gas and the path's start wasn't searched for in DFT.", "clusters": "A value “on a cluster” is the slab's in HSE06-D3(BJ), plus the named method's less HSE06-D3(BJ)'s on H18Ge8Si3, which is cut from each structure around the reacting atoms, with H on its 12 cut bonds. A gas is its own cluster. Those runs are our DFT code's, all-electron and scalar-relativistic, with the functionals in x2c-TZVPPall with added diffuse functions, and with no counterpoise correction. Whatever the cluster leaves out, such as most of a molecule's binding by dispersion, stays the hybrid's. As a test of the cut, the change from r²SCAN+rVV10 to HSE06-D3(BJ) in the barrier differs by 0.01 eV between cluster and slab, or 2% of that value.", "zero_point_terms": "They are harmonic, from the vibrations of 14 atoms at and around the reacting bonds, with all the others held. Each is for r²SCAN+rVV10's own states, and needn't suit a method whose value is between others.", "warnings": "The optimiser's points go through the program's interface for dynamics, which can warn of a trajectory's energy whenever the search jumps to an unrelated structure. A real change of electronic state at a given structure shows against its single point, and is then listed as a doubt."}, "known_errors": ["This sort of step missed our check against measurements. Against 3 measured activation energies of hydrides' and HCl's sticking on Si(001) and Ge(001), with zero-point terms added and the lowest of our mechanisms for each, r²SCAN+rVV10 was off by 0.33 eV on average (98% of their mean size), and too low in each. On the same structures the error was 0.26 eV (77%) in HSE06-D3(BJ), 0.21 eV (62%) in rev-vdW-DF2, 0.19 eV (57%) in RPBE. An apparent activation energy of sticking is only a rough measure of the saddle's energy from the gas.", "In 94 random steps of this kind, a second search with two to four times the tries found a path more than 0.1 eV lower, or one with no barrier, in 6, where barriers averaged 1.0 eV. Six slower ones hadn't ended, and neither search can find a mechanism that wasn't among its routes.", "On our structures, mostly of non-metals, VASP's single points repeated 133 of r²SCAN+rVV10's barriers to 0.008 eV on average (1% of their mean size), and 159 reaction energies to 0.012 eV (1%). A finer k-mesh moved such values by under 0.01 eV on average (under 1%), and by 0.17 eV at most.", "Energies are electronic ones, extrapolated to no smearing, with no zero-point, thermal or entropy terms and no spin–orbit coupling. They hold for this slab and coverage, and the slab's size wasn't varied for this case."], "doubts": ["Some of these results are doubtful; see the notes after them."], "reacting_bonds": {"site_and_mechanism": "GeH₃ goes to a surface Si atom and GeH₃ to the other", "bonds_to_form": ["Ge159–Si11", "Ge160–Si12"], "bonds_to_break": ["Ge159–Ge160"]}, "outcome": "One saddle was found on the path.", "values": [{"quantity": "barrier", "definition": "The energy of the saddle less that of the adsorbed complex. The path itself starts 0.03 eV above the latter, and no barrier between those two was calculated.", "eV": {"r²SCAN+rVV10": 0.62, "HSE06-D3(BJ)": 0.55, "rev-vdW-DF2": 0.62, "RPBE": 0.77, "ωB97M-V on a cluster": 0.61}, "agreement": "The slab's 3 methods with dispersion span 0.07 eV, or 11% of r²SCAN+rVV10's value.", "zero_point_term_to_add_eV": {"r²SCAN+rVV10": 0.01}}, {"quantity": "saddle's energy from the gas", "definition": "The energy of the saddle less that of the reactants apart. It's negative where the saddle lies below the gas's level.", "eV": {"r²SCAN+rVV10": 0.08, "HSE06-D3(BJ)": -0.21, "rev-vdW-DF2": 0.12, "RPBE": 1.0, "ωB97M-V on a cluster": -0.06}, "agreement": "The slab's 3 methods with dispersion disagree on the sign, and span 0.33 eV. RPBE, without dispersion, has the same sign as r²SCAN+rVV10. ωB97M-V on a cluster has the opposite sign to r²SCAN+rVV10.", "zero_point_term_to_add_eV": {"r²SCAN+rVV10": 0.02}}, {"quantity": "reverse barrier", "definition": "The energy of the saddle less that of the path's end.", "eV": {"r²SCAN+rVV10": 2.71, "HSE06-D3(BJ)": 2.65, "rev-vdW-DF2": 2.46, "RPBE": 2.74, "ωB97M-V on a cluster": 2.71}, "agreement": "The slab's 3 methods with dispersion span 0.25 eV, or 9% of r²SCAN+rVV10's value.", "zero_point_term_to_add_eV": {"r²SCAN+rVV10": -0.02}}, {"quantity": "largest rise", "definition": "Each method's own largest rise from one state to a later one, between the reactants and the products, among the states that it calculated. In r²SCAN+rVV10 it's from the adsorbed complex to the saddle.", "eV": {"r²SCAN+rVV10": 0.62, "HSE06-D3(BJ)": 0.55, "rev-vdW-DF2": 0.62, "RPBE": 1.0, "ωB97M-V on a cluster": 0.61}, "agreement": "The slab's 3 methods with dispersion span 0.07 eV, or 11% of r²SCAN+rVV10's value.", "zero_point_term_to_add_eV": {"r²SCAN+rVV10": 0.01}}, {"quantity": "adsorption energy", "definition": "The energy of the adsorbed complex less that of the reactants apart. It's negative where the gas binds, before it reacts. Only places near the reacting sites were searched.", "eV": {"r²SCAN+rVV10": -0.55, "HSE06-D3(BJ)": -0.75, "rev-vdW-DF2": -0.5, "RPBE": 0.24, "ωB97M-V on a cluster": -0.67}, "agreement": "The slab's 3 methods with dispersion agree on the sign, and span 0.25 eV, or 45% of r²SCAN+rVV10's value. RPBE, without dispersion, has the opposite sign to r²SCAN+rVV10.", "zero_point_term_to_add_eV": {"r²SCAN+rVV10": 0.01}}, {"quantity": "reaction energy", "definition": "The energy of the path's end less that of the reactants apart. It's negative where the step releases energy. The product is the minimum in which this path ends, and may not be the lowest.", "eV": {"r²SCAN+rVV10": -2.64, "HSE06-D3(BJ)": -2.86, "rev-vdW-DF2": -2.34, "RPBE": -1.73, "ωB97M-V on a cluster": -2.77}, "agreement": "The slab's 3 methods with dispersion agree on the sign, and span 0.52 eV, or 20% of r²SCAN+rVV10's value. RPBE, without dispersion, has the same sign as r²SCAN+rVV10.", "zero_point_term_to_add_eV": {"r²SCAN+rVV10": 0.03}}], "rate_constants": {"about": "log₁₀ of rates in s⁻¹ over one saddle at one site, by harmonic transition-state theory. Each takes its method's energies, and r²SCAN+rVV10's quantum vibrations of the atoms that the zero-point terms cover, with those under 50 cm⁻¹ raised to that. The spread is that of the methods with dispersion. It isn't the whole error, since tunnelling, other paths, anharmonic motion and the other atoms' entropy are left out. None is given where a barrier is too low for the theory, or from a molecule that the method binds by under 3kT. They haven't been checked against measurements, and aren't rates of growth or etching.", "tables": [{"of": "From the gas over the saddle. It's for a free site and an ideal gas at 1 Torr, and holds while adsorbed molecules mostly desorb again. None is given where they would mostly fill the site.", "rates": [{"celsius": 300, "log10_per_second": {"r²SCAN+rVV10": -0.1, "HSE06-D3(BJ)": 2.3, "rev-vdW-DF2": -0.5, "RPBE": -8.3, "ωB97M-V on a cluster": 1.0}, "spread_in_decades": 2.8}, {"celsius": 400, "log10_per_second": {"r²SCAN+rVV10": 0.1, "HSE06-D3(BJ)": 2.2, "rev-vdW-DF2": -0.2, "RPBE": -6.9, "ωB97M-V on a cluster": 1.1}, "spread_in_decades": 2.4}, {"celsius": 500, "log10_per_second": {"r²SCAN+rVV10": 0.3, "HSE06-D3(BJ)": 2.1, "rev-vdW-DF2": 0.0, "RPBE": -5.8, "ωB97M-V on a cluster": 1.1}, "spread_in_decades": 2.1}]}, {"of": "From the adsorbed complex over the saddle. The molecule can desorb instead, so this doesn't rank gases by how readily they react.", "rates": [{"celsius": 300, "log10_per_second": {"r²SCAN+rVV10": 6.6, "HSE06-D3(BJ)": 7.3, "rev-vdW-DF2": 6.7, "RPBE": null, "ωB97M-V on a cluster": 6.7}, "spread_in_decades": 0.7}, {"celsius": 400, "log10_per_second": {"r²SCAN+rVV10": 7.5, "HSE06-D3(BJ)": 8.0, "rev-vdW-DF2": 7.5, "RPBE": null, "ωB97M-V on a cluster": 7.5}, "spread_in_decades": 0.5}, {"celsius": 500, "log10_per_second": {"r²SCAN+rVV10": 8.1, "HSE06-D3(BJ)": 8.6, "rev-vdW-DF2": 8.1, "RPBE": null, "ωB97M-V on a cluster": 8.1}, "spread_in_decades": 0.5}]}, {"of": "Backwards from the path's end over the saddle.", "rates": [{"celsius": 300, "log10_per_second": {"r²SCAN+rVV10": -11.7, "HSE06-D3(BJ)": -11.2, "rev-vdW-DF2": -9.5, "RPBE": -11.9, "ωB97M-V on a cluster": -11.7}, "spread_in_decades": 2.2}, {"celsius": 400, "log10_per_second": {"r²SCAN+rVV10": -8.2, "HSE06-D3(BJ)": -7.7, "rev-vdW-DF2": -6.3, "RPBE": -8.4, "ωB97M-V on a cluster": -8.2}, "spread_in_decades": 1.9}, {"celsius": 500, "log10_per_second": {"r²SCAN+rVV10": -5.6, "HSE06-D3(BJ)": -5.2, "rev-vdW-DF2": -3.9, "RPBE": -5.7, "ωB97M-V on a cluster": -5.6}, "spread_in_decades": 1.7}]}]}, "notes": ["HSE06-D3(BJ)'s values, and those on a cluster that build on them, are less sure, since the program warned of the surface before the step (dispersion reference change)."], "states": {"about": "All of these are r²SCAN+rVV10's, unless a key names another method. An atom's number is its place in the cell, and a bonded neighbour is any atom within about 1.3 times the sum of the covalent radii, which at a saddle can be a mere contact. Energies count from the surface before the step, with any arriving gas far away. An imaginary wavenumber is from DFT's curvature along a direction that the optimiser's model gave, so its size is a lower limit. Stiff vibrations are the harmonic ones above 1300 cm⁻¹, of the atoms around the reacting bonds alone. Bader's charges are left out where their basins were doubtful, and on a slab with covalent bonds between like atoms, where their signs can mislead. Löwdin's are on another scale, and are too positive by the electrons that their orbitals miss, as their mean shows. A slab's gap and edges are those of the whole thin slab at its k-points, surface states and underside included, so they aren't the material's own. Those points omit Γ, so they can overstate even the slab's gap, and serve only to compare states. Where a molecule has no bound empty level, its LUMO is a state of its box. The dipole is the whole cell's, and is positive where its positive end is on top.", "in_order": [{"state": "the surface before the step", "is": "a minimum", "bonded_neighbours_Å": {"Si11": "Si12 2.32, Ge23 2.35, Ge27 2.36", "Si12": "Si11 2.32, Ge24 2.41, Ge28 2.42"}, "loewdin_charges_e": {"Si11": 0.28, "Si12": -0.09, "mean of all atoms": 0.03}, "gap_eV": {"r²SCAN+rVV10": 1.16, "HSE06-D3(BJ)": 1.55}, "band_edges_from_the_vacuum_eV": {"r²SCAN+rVV10": {"highest_filled": -4.99, "lowest_empty": -3.83}, "HSE06-D3(BJ)": {"highest_filled": -5.17, "lowest_empty": -3.62}}, "dipole_e_Å": 0.17}, {"state": "the arriving gas", "is": "a molecule of Ge₂H₆", "lengths_Å": {"Ge159–Ge160": 2.4}, "stiff_vibrations_per_cm": [2136, 2141, 2145, 2146, 2155, 2156], "bonded_neighbours_Å": {"Ge159": "H166 1.52, H165 1.52, H164 1.52, Ge160 2.40", "Ge160": "H162 1.52, H163 1.52, H161 1.52, Ge159 2.40"}, "loewdin_charges_e": {"Ge159": 0.28, "Ge160": 0.28, "mean of all atoms": 0.04}, "homo_lumo_gap_eV": {"r²SCAN+rVV10": 6.99, "HSE06-D3(BJ)": 7.16}}, {"state": "the adsorbed complex", "is": "a minimum off the path, the lowest that was found with the gas whole, which may lie at another site", "energy_eV": -0.55, "lengths_Å": {"Ge159–Ge160": 2.4, "H166–Si11": 1.8, "Ge159–Si11": 3.23}, "stiff_vibrations_per_cm": [1740, 2134, 2146, 2158, 2165, 2176], "bonded_neighbours_Å": {"Si11": "H166 1.80, Ge23 2.37, Ge27 2.38, Si12 2.38", "Ge159": "H164 1.52, H165 1.52, H166 1.61, Ge160 2.40", "Ge160": "H162 1.52, H163 1.52, H161 1.52, Ge159 2.40", "H166": "Ge159 1.61, Si11 1.80"}, "loewdin_charges_e": {"Si11": 0.28, "Ge159": 0.38, "Ge160": 0.29, "H166": -0.07, "mean of all atoms": 0.03}, "gap_eV": {"r²SCAN+rVV10": 1.36, "HSE06-D3(BJ)": 1.78}, "dipole_e_Å": 0.54, "other_bonds_since_the_reactants": "Si11–H166 formed"}, {"state": "the path's start", "is": "a minimum", "energy_eV": -0.51, "lengths_Å": {"Ge159–Si11": 3.19, "Ge160–Si12": 4.15, "Ge159–Ge160": 2.4}, "other_bonds_since_the_reactants": "Si11–H165 formed"}, {"state": "the saddle", "is": "a saddle", "energy_eV": 0.08, "lengths_Å": {"Ge159–Si11": 2.76, "Ge160–Si12": 3.32, "Ge159–Ge160": 2.62}, "angles_deg": {"Ge160–Ge159–Si11": 62, "Ge159–Ge160–Si12": 108}, "imaginary_wavenumber_per_cm": 108, "stiff_vibrations_per_cm": [2034, 2109, 2136, 2141, 2154, 2188], "bonded_neighbours_Å": {"Si11": "Ge23 2.39, Ge27 2.40, Ge159 2.76, Ge160 2.76, Si12 2.44", "Si12": "Ge24 2.41, Ge28 2.41, Si11 2.44", "Ge159": "H165 1.52, H166 1.53, H164 1.53, Ge160 2.62, Si11 2.76", "Ge160": "H162 1.52, H161 1.52, H163 1.54, Ge159 2.62, Si11 2.76"}, "loewdin_charges_e": {"Si11": 0.19, "Si12": -0.13, "Ge159": 0.32, "Ge160": 0.34, "mean of all atoms": 0.03}, "gap_eV": {"r²SCAN+rVV10": 1.59, "HSE06-D3(BJ)": 1.99}, "dipole_e_Å": 0.45}, {"state": "the path's end", "is": "a minimum", "energy_eV": -2.64, "lengths_Å": {"Ge159–Si11": 2.37, "Ge160–Si12": 2.37, "Ge159–Ge160": 4.17}, "stiff_vibrations_per_cm": [2113, 2115, 2125, 2127, 2131, 2133], "bonded_neighbours_Å": {"Si11": "Ge159 2.37, Ge23 2.38, Ge27 2.38, Si12 2.39", "Si12": "Ge28 2.37, Ge160 2.37, Ge24 2.37, Si11 2.39", "Ge159": "H164 1.53, H165 1.53, H166 1.53, Si11 2.37", "Ge160": "H161 1.53, H162 1.53, H163 1.53, Si12 2.37"}, "loewdin_charges_e": {"Si11": 0.09, "Si12": 0.09, "Ge159": 0.24, "Ge160": 0.24, "mean of all atoms": 0.03}, "gap_eV": {"r²SCAN+rVV10": 1.78, "HSE06-D3(BJ)": 2.19}, "dipole_e_Å": 0.23}]}, "structures": {"about": "Positions in Å of the reacting groups and the atoms that hold them, with the vacuum along +z. The slab is periodic in its plane, so two bonded atoms may be printed a cell apart. The minima and saddles are r²SCAN+rVV10's.", "the path's start": "Si11 8.74 7.73 15.17; Si12 11.03 7.74 15.82; Ge23 7.81 5.77 14.24; Ge24 11.45 5.90 14.30; Ge27 7.82 9.66 14.13; Ge28 11.40 9.51 14.21; Ge159 7.18 7.19 17.91; Ge160 9.00 6.16 19.08; H161 9.88 5.39 18.11; H162 9.79 7.25 19.79; H163 8.39 5.21 20.10; H164 6.47 8.31 18.67; H165 7.82 8.02 16.69; H166 6.17 6.26 17.24", "the saddle": "Si11 8.72 7.72 15.30; Si12 11.11 7.73 15.79; Ge23 7.84 5.76 14.24; Ge24 11.45 5.89 14.27; Ge27 7.86 9.65 14.16; Ge28 11.41 9.51 14.18; Ge159 6.40 7.74 16.80; Ge160 8.70 7.71 18.07; H161 9.51 6.43 18.10; H162 9.50 9.00 18.15; H163 7.68 7.68 19.23; H164 5.98 8.97 17.60; H165 5.79 7.83 15.41; H166 5.98 6.43 17.47", "the path's end": "Si11 8.43 7.72 15.47; Si12 10.83 7.72 15.47; Ge23 7.81 5.79 14.23; Ge24 11.47 5.80 14.24; Ge27 7.82 9.63 14.17; Ge28 11.41 9.60 14.14; Ge159 7.54 7.68 17.67; Ge160 11.71 7.90 17.66; H161 11.76 6.54 18.35; H162 13.13 8.47 17.62; H163 10.84 8.84 18.50; H164 7.57 9.07 18.31; H165 6.10 7.18 17.64; H166 8.36 6.73 18.54"}, "notes_on_the_results": {"doubts": ["Another proposed path, which might be lower, came to nothing in DFT. It reacted in another way first."]}, "run_times": ["relaxations with the learned potential PET-MAD and D3(BJ) (158 atoms): 40 s on 8 vCPUs (AMD EPYC).", "r²SCAN+rVV10 relaxation in our DFT code, with the learned potential PET-MAD choosing the steps, 10 runs (158 to 166 atoms): 129 to 622 s each on 16 vCPUs (AMD EPYC, Intel Xeon).", "r²SCAN+rVV10 single point in our DFT code, with a search for lower electronic states, 13 runs (158 to 166 atoms): 243 to 869 s each on 16 vCPUs (AMD EPYC, AMD EPYC 9755, Intel Xeon, Intel Xeon 6975P-C).", "search for the step's paths with the learned potential PET-MAD and D3(BJ), 2 runs (166 atoms): 4,670 to 5,526 s each on 16 vCPUs (AMD EPYC).", "r²SCAN+rVV10 relaxation of a molecule in our DFT code, with the learned potential PET-MAD choosing the steps (8 atoms): 21 s on 8 vCPUs (AMD EPYC).", "r²SCAN+rVV10 single point of a molecule in our DFT code, with a search for lower electronic states (8 atoms): 20 s on 8 vCPUs (AMD EPYC).", "r²SCAN+rVV10 search for saddles and their ends in our DFT code, with the learned potential PET-MAD choosing the steps, 2 runs (166 atoms): 8,973 to 9,173 s each on 16 vCPUs (AMD EPYC, Intel Xeon).", "search for the lowest product with the learned potential PET-MAD and D3(BJ) (166 atoms): 427 s on 16 vCPUs (AMD EPYC).", "rev-vdW-DF2 single point of a molecule in our DFT code, with a search for lower electronic states (8 atoms): 14 s on 8 vCPUs (AMD EPYC).", "RPBE single point of a molecule in our DFT code, with a search for lower electronic states (8 atoms): 6 s on 8 vCPUs (AMD EPYC).", "HSE06-D3(BJ) single point of a molecule in our DFT code, with a search for lower electronic states (8 atoms): 18 s on 8 vCPUs (AMD EPYC).", "rev-vdW-DF2 single point in our DFT code, with a search for lower electronic states, 3 runs (158 to 166 atoms): 274 to 361 s each on 16 vCPUs (AMD EPYC 9755, Intel Xeon, Intel Xeon 6975P-C).", "RPBE single point in our DFT code, with a search for lower electronic states, 3 runs (158 to 166 atoms): 230 to 282 s each on 16 vCPUs (AMD EPYC 9755, Intel Xeon).", "a run of our DFT code that needed more memory (158 atoms): 655 s on 16 vCPUs (Intel Xeon).", "HSE06-D3(BJ) single point in our DFT code, with a search for lower electronic states, 3 runs (158 to 166 atoms): 33 to 58 s each on one H100.", "r²SCAN+rVV10 force constants by finite differences in our DFT code, 6 runs (158 to 166 atoms): 2,208 to 3,436 s each on 16 vCPUs (AMD EPYC, Intel Xeon).", "r²SCAN+rVV10 force constants by finite differences in our DFT code (8 atoms): 106 s on 8 vCPUs (AMD EPYC).", "ωB97M-V single point in our DFT code, with a search for lower electronic states (166 atoms): 132 s on one H100.", "rev-vdW-DF2 single points on 3 structures in our DFT code, with a search for lower electronic states (166 atoms): 784 s on 16 vCPUs (AMD EPYC 9755).", "RPBE single points on 3 structures in our DFT code, with a search for lower electronic states (166 atoms): 703 s on 16 vCPUs (Intel Xeon).", "HSE06-D3(BJ) single points on 3 structures in our DFT code, with a search for lower electronic states (166 atoms): 102 s on one H100.", "single points of a molecule or a capped cluster in HSE06-D3(BJ), ωB97M-V, r²SCAN+rVV10, in a triple-zeta basis, in our DFT code, 2 runs (8 to 21 atoms): 7 to 52 s each on 8 vCPUs (AMD EPYC).", "single points of a molecule or a capped cluster in HSE06-D3(BJ), ωB97M-V, r²SCAN+rVV10, in a triple-zeta basis, in our DFT code, 3 runs (29 atoms): 36 to 47 s each on 16 vCPUs (AMD EPYC 9755, Intel Xeon 6975P-C)."]}